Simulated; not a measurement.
{"material": "amorphous Sc₂O₃ on InSb", "family": "amorphous insulators on silicon, germanium and other cubic channels", "design": {"channel": "InSb", "host": "Sc", "guest": null, "share": 0.2, "nitrogen": 0}, "what": "one periodic stack of amorphous Sc₂O₃ and InSb(001), with two interfaces", "formula": "In48Sc74O123Sb40", "method": "A stack is periodic, with two abrupt interfaces on InSb(001), and has no native oxide, interlayer, hydrogen or fixed charge. Both of the channel's faces end in In. The insulator has just enough extra anions to take the electrons of the faces' cut bonds. The insulator was melted and quenched between the faces by the learned potential PET-MAD, with every mass set to 25 u, under restraints that keep the channel whole, its back bonds free of anions, the anions apart and the film unpolarised. Then r²SCAN relaxed it for up to about eight steps at one k-point, with the channel's inner planes held, and lined up the two sides by the potentials at their atoms. The insulator's edges are medians over 6 cells of the glass alone, which PET-MAD quenched and r²SCAN relaxed. They are from PBE0 with 1/ε∞ of exact exchange, in one snapshot of PET-MAD's zero-point and 300 K vibrations. The channel's edges are HSE06's at r²SCAN's lattice, with the valence edge raised as spin–orbit coupling raises r²SCAN's. The code is our DFT code, but for the channel's lattice and spin–orbit shift and the glass's ε∞, which are VASP's.", "check_against_measurements": {"summary": "This method failed its check, against internal photoemission from one group on 12 channels and photoemission from seven groups on silicon. Between channels, a change in the insulator's conduction edge over the channel's valence edge was 0.68 eV off (root mean square), where 0.5 was allowed and predicting no change gives 0.70. A change of insulator was 0.69 eV off for electrons, against 0.64, and 0.87 for holes, against 0.92. Without silica, both were about twice as far off as predicting no change. Against internal photoemission, the conduction edges of insulators other than silica lay 0.5 eV too low on silicon, on average, and 0.5 eV too high on germanium. Barriers for holes were 0.7 eV too high on average, and Al₂O₃'s and HfO₂'s on silicon 0.9 to 2.3 eV too high. Nine of the alloy channels weren't compared, SiGe among them. The channel's gap, which the barrier for electrons subtracts, is unchecked, as are the density, the permittivity and the bonds.", "properties": {}}, "caveats": ["The potential feels no long-range field, and it sets where the ions near the interface end up, and so the interface's dipole. Melting eight pairs again in r²SCAN moved their mean barriers by up to 0.7 eV, and the standard errors leave that out.", "A stack has a gap if r²SCAN gives it over 0.3 eV at its one k-point. The others are averaged in, and the mean is unsound if they are the majority.", "By our own rule, a cell is partly crystallised if its cations' strongest Bragg peak is over half a perfect crystal's. Glassy ones have 0.15 to 0.4 of it, and some lie between.", "The hybrid's gaps of these glasses can miss those of real films by about 2 eV either way. Silica's is 9.9 eV against a measured 8.9 (Afanas'ev and Stesmans, 2000)."], "caution": "Some of these results are doubtful; see the notes after them.", "this_stack": {"electron_barrier_ev": 3.035, "hole_barrier_ev": 2.725, "r2scan_gap_at_one_k_point_ev": 0.776}, "mean_of_all_stacks": {"electron_barrier_ev": 3.278, "hole_barrier_ev": 2.483, "percent_with_a_gap": 90.0}, "partly_crystallised": false, "strongest_bragg_peak_of_the_cations": 0.18, "mean_atom_of_the_channel_faces": {"bonds_to_insulator_anions": 2.25, "bonds_to_insulator_cations": 0.5, "bonds_along_the_face": 0.0, "share_with_under_four_bonds": 0.062}, "largest_force_left_ev_angstrom": 0.073, "quench_ps": 13.8, "structure_from_learned_potential": {"lattice_angstrom": [[13.113, 0.0, 0.0], [0.0, 13.113, 0.0], [0.0, 0.0, 34.329]], "sites_fractional": [["In", 0.997, 0.9784, 0.4784], ["In", 0.2573, 0.3101, 0.4719], ["In", 0.9579, 0.4875, 0.4775], ["In", 0.299, 0.7257, 0.4823], ["In", 0.4986, 0.0316, 0.4935], ["In", 0.804, 0.2592, 0.4871], ["In", 0.5116, 0.4647, 0.4754], ["In", 0.742, 0.7974, 0.4914], ["Sb", 0.1068, 0.3941, 0.4254], ["Sb", 0.3654, 0.1351, 0.438], ["Sb", 0.1477, 0.8606, 0.4381], ["Sb", 0.3939, 0.6047, 0.4269], ["Sb", 0.6518, 0.3544, 0.4327], ["Sb", 0.8845, 0.1195, 0.4326], ["Sb", 0.6075, 0.8906, 0.4359], ["Sb", 0.8514, 0.6406, 0.4364], ["In", 0.9985, 0.2478, 0.3815], ["In", 0.2507, 0.9995, 0.3857], ["In", 0.0003, 0.7476, 0.3872], ["In", 0.2504, 0.5025, 0.3798], ["In", 0.5022, 0.2473, 0.3855], ["In", 0.7443, 0.9971, 0.3845], ["In", 0.5046, 0.7551, 0.3832], ["In", 0.7507, 0.5028, 0.3841], ["Sb", 0.125, 0.125, 0.3342], ["Sb", 0.375, 0.375, 0.3342], ["Sb", 0.125, 0.625, 0.3342], ["Sb", 0.375, 0.875, 0.3342], ["Sb", 0.625, 0.125, 0.3342], ["Sb", 0.875, 0.375, 0.3342], ["Sb", 0.625, 0.625, 0.3342], ["Sb", 0.875, 0.875, 0.3342], ["In", 0.0, 0.0, 0.2865], ["In", 0.25, 0.25, 0.2865], ["In", 0.0, 0.5, 0.2865], ["In", 0.25, 0.75, 0.2865], ["In", 0.5, 0.0, 0.2865], ["In", 0.75, 0.25, 0.2865], ["In", 0.5, 0.5, 0.2865], ["In", 0.75, 0.75, 0.2865], ["Sb", 0.125, 0.375, 0.2387], ["Sb", 0.375, 0.125, 0.2387], ["Sb", 0.125, 0.875, 0.2387], ["Sb", 0.375, 0.625, 0.2387], ["Sb", 0.625, 0.375, 0.2387], ["Sb", 0.875, 0.125, 0.2387], ["Sb", 0.625, 0.875, 0.2387], ["Sb", 0.875, 0.625, 0.2387], ["In", 0.0, 0.25, 0.191], ["In", 0.25, 0.0, 0.191], ["In", 0.0, 0.75, 0.191], ["In", 0.25, 0.5, 0.191], ["In", 0.5, 0.25, 0.191], ["In", 0.75, 0.0, 0.191], ["In", 0.5, 0.75, 0.191], ["In", 0.75, 0.5, 0.191], ["Sb", 0.125, 0.125, 0.1432], ["Sb", 0.375, 0.375, 0.1432], ["Sb", 0.125, 0.625, 0.1432], ["Sb", 0.375, 0.875, 0.1432], ["Sb", 0.625, 0.125, 0.1432], ["Sb", 0.875, 0.375, 0.1432], ["Sb", 0.625, 0.625, 0.1432], ["Sb", 0.875, 0.875, 0.1432], ["In", 0.0002, 0.0016, 0.0944], ["In", 0.2539, 0.2455, 0.0964], ["In", 0.9889, 0.5118, 0.095], ["In", 0.2557, 0.7384, 0.0934], ["In", 0.5097, 0.9921, 0.0969], ["In", 0.7527, 0.2517, 0.0927], ["In", 0.5001, 0.5006, 0.0942], ["In", 0.753, 0.7506, 0.0948], ["Sb", 0.1162, 0.3696, 0.0528], ["Sb", 0.3841, 0.1164, 0.0513], ["Sb", 0.1253, 0.8658, 0.0466], ["Sb", 0.3876, 0.623, 0.0386], ["Sb", 0.6256, 0.3847, 0.0431], ["Sb", 0.8663, 0.114, 0.0455], ["Sb", 0.6508, 0.8949, 0.0477], ["Sb", 0.8852, 0.6486, 0.043], ["In", 0.007, 0.2289, 0.0047], ["In", 0.2984, 0.9459, 0.0092], ["In", 0.9717, 0.8228, 0.9887], ["In", 0.2741, 0.4498, 0.0082], ["In", 0.5328, 0.2137, 0.0042], ["In", 0.7409, 0.0214, 0.9804], ["In", 0.5371, 0.7707, 0.999], ["In", 0.7296, 0.5464, 0.001], ["Sc", 0.9229, 0.6388, 0.5586], ["O", 0.2588, 0.7477, 0.7106], ["O", 0.3207, 0.2736, 0.691], ["Sc", 0.6402, 0.1574, 0.921], ["O", 0.8785, 0.6459, 0.7963], ["O", 0.3261, 0.5964, 0.6555], ["O", 0.5275, 0.4288, 0.6783], ["Sc", 0.0416, 0.847, 0.8095], ["O", 0.3506, 0.8019, 0.588], ["O", 0.1248, 0.4059, 0.828], ["O", 0.1318, 0.9362, 0.7076], ["O", 0.9566, 0.1125, 0.7376], ["O", 0.776, 0.908, 0.8908], ["Sc", 0.6373, 0.9908, 0.5691], ["O", 0.6038, 0.0003, 0.9421], ["Sc", 0.8287, 0.4976, 0.8011], ["O", 0.7937, 0.1268, 0.9192], ["Sc", 0.834, 0.3777, 0.5708], ["O", 0.181, 0.8096, 0.7874], ["O", 0.3307, 0.0014, 0.7324], ["O", 0.8266, 0.2831, 0.7275], ["O", 0.5197, 0.5375, 0.6112], ["Sc", 0.2527, 0.6841, 0.8239], ["O", 0.2049, 0.6868, 0.5287], ["O", 0.6464, 0.0645, 0.863], ["O", 0.5464, 0.5096, 0.5317], ["O", 0.7144, 0.0667, 0.6748], ["O", 0.8161, 0.9525, 0.8145], ["O", 0.1615, 0.4929, 0.6694], ["O", 0.2817, 0.0253, 0.9567], ["O", 0.5269, 0.6066, 0.8794], ["Sc", 0.9398, 0.1901, 0.9164], ["Sc", 0.6035, 0.4267, 0.781], ["O", 0.9525, 0.3613, 0.6127], ["O", 0.1883, 0.3809, 0.5224], ["O", 0.2058, 0.9525, 0.576], ["O", 0.6711, 0.1685, 0.9812], ["Sc", 0.9018, 0.8838, 0.5526], ["O", 0.4994, 0.2409, 0.6476], ["Sc", 0.0795, 0.0308, 0.5877], ["Sc", 0.1159, 0.7918, 0.7256], ["O", 0.696, 0.4741, 0.8346], ["O", 0.467, 0.7345, 0.6583], ["O", 0.5863, 0.8785, 0.6053], ["Sc", 0.4975, 0.8192, 0.5547], ["O", 0.4314, 0.8883, 0.981], ["O", 0.7679, 0.6787, 0.8709], ["Sc", 0.4724, 0.2948, 0.7025], ["Sc", 0.4864, 0.2748, 0.8445], ["Sc", 0.5375, 0.3823, 0.622], ["O", 0.9698, 0.4765, 0.7612], ["Sc", 0.2456, 0.5893, 0.7087], ["O", 0.0284, 0.9912, 0.8059], ["Sc", 0.1507, 0.3043, 0.5728], ["Sc", 0.9302, 0.8928, 0.9114], ["Sc", 0.6417, 0.1219, 0.8055], ["O", 0.023, 0.5673, 0.524], ["O", 0.4533, 0.9702, 0.5495], ["Sc", 0.5177, 0.8536, 0.8021], ["Sc", 0.4526, 0.0647, 0.7591], ["O", 0.6606, 0.6799, 0.9723], ["O", 0.077, 0.1584, 0.9545], ["Sc", 0.9447, 0.6479, 0.8486], ["O", 0.0377, 0.3114, 0.692], ["Sc", 0.7769, 0.8257, 0.8428], ["O", 0.4648, 0.8135, 0.7454], ["Sc", 0.8266, 0.1446, 0.7026], ["Sc", 0.4217, 0.5153, 0.8611], ["Sc", 0.2426, 0.2898, 0.8416], ["O", 0.7871, 0.9466, 0.5867], ["O", 0.0703, 0.4644, 0.9189], ["Sc", 0.6327, 0.6199, 0.8438], ["O", 0.1654, 0.7455, 0.624], ["Sc", 0.0255, 0.0313, 0.6887], ["Sc", 0.6963, 0.6634, 0.7457], ["O", 0.2685, 0.5656, 0.792], ["O", 0.0654, 0.1815, 0.5845], ["O", 0.2372, 0.3678, 0.893], ["O", 0.2887, 0.2454, 0.5709], ["O", 0.9658, 0.3191, 0.9551], ["Sc", 0.4555, 0.6031, 0.5586], ["O", 0.5257, 0.1529, 0.7193], ["O", 0.132, 0.1081, 0.6605], ["Sc", 0.9149, 0.4398, 0.919], ["O", 0.9949, 0.2074, 0.8124], ["Sc", 0.2611, 0.0225, 0.6812], ["Sc", 0.9843, 0.3358, 0.8425], ["Sc", 0.3195, 0.8648, 0.7611], ["O", 0.1762, 0.3096, 0.6326], ["O", 0.8124, 0.747, 0.5494], ["O", 0.9632, 0.8373, 0.7588], ["O", 0.3632, 0.3666, 0.8217], ["O", 0.388, 0.9519, 0.8041], ["O", 0.7619, 0.0931, 0.7571], ["Sc", 0.4354, 0.02, 0.9433], ["Sc", 0.3476, 0.9638, 0.5978], ["Sc", 0.1599, 0.5047, 0.8736], ["O", 0.7813, 0.1724, 0.8288], ["O", 0.6212, 0.1109, 0.6048], ["O", 0.4772, 0.1436, 0.8113], ["O", 0.916, 0.1252, 0.6541], ["Sc", 0.2684, 0.4908, 0.6204], ["O", 0.6225, 0.2891, 0.8076], ["O", 0.9054, 0.7462, 0.9386], ["O", 0.4451, 0.9856, 0.8885], ["Sc", 0.8601, 0.816, 0.706], ["O", 0.4538, 0.3902, 0.8917], ["O", 0.9251, 0.4988, 0.8601], ["Sc", 0.1282, 0.3218, 0.9315], ["Sc", 0.905, 0.9881, 0.7675], ["O", 0.8731, 0.8876, 0.4957], ["O", 0.6075, 0.7018, 0.792], ["O", 0.8984, 0.3717, 0.5109], ["O", 0.3214, 0.5205, 0.5628], ["O", 0.0696, 0.2441, 0.8828], ["Sc", 0.8385, 0.6367, 0.6532], ["O", 0.5726, 0.6501, 0.7155], ["O", 0.8708, 0.9659, 0.7027], ["O", 0.3028, 0.9071, 0.6513], ["Sc", 0.9578, 0.6136, 0.7319], ["Sc", 0.6269, 0.2176, 0.5633], ["Sc", 0.3771, 0.3631, 0.5529], ["Sc", 0.3186, 0.7592, 0.6474], ["Sc", 0.697, 0.7779, 0.5918], ["O", 0.5842, 0.9882, 0.7768], ["O", 0.7678, 0.252, 0.5456], ["Sc", 0.5974, 0.9412, 0.8874], ["O", 0.3897, 0.5611, 0.7278], ["O", 0.6175, 0.8348, 0.8467], ["O", 0.3915, 0.371, 0.4937], ["O", 0.005, 0.9966, 0.5399], ["Sc", 0.663, 0.5444, 0.5797], ["O", 0.8097, 0.5302, 0.9459], ["O", 0.4927, 0.5272, 0.803], ["O", 0.6873, 0.3948, 0.5978], ["O", 0.1324, 0.4797, 0.5894], ["Sc", 0.336, 0.2369, 0.6304], ["Sc", 0.9265, 0.388, 0.7154], ["O", 0.3675, 0.0847, 0.6367], ["O", 0.1953, 0.0254, 0.8765], ["Sc", 0.6709, 0.9851, 0.7252], ["O", 0.2868, 0.5901, 0.8714], ["O", 0.2167, 0.4285, 0.7429], ["Sc", 0.7332, 0.319, 0.8505], ["O", 0.7211, 0.5121, 0.7591], ["O", 0.4834, 0.3656, 0.7541], ["O", 0.3734, 0.3856, 0.6173], ["Sc", 0.372, 0.2977, 0.9215], ["Sc", 0.0862, 0.1014, 0.8408], ["Sc", 0.4665, 0.6567, 0.7647], ["Sc", 0.0175, 0.78, 0.6305], ["O", 0.9275, 0.5157, 0.6825], ["O", 0.868, 0.9349, 0.9676], ["O", 0.8208, 0.6662, 0.7116], ["O", 0.6127, 0.1027, 0.5248], ["O", 0.9613, 0.623, 0.6168], ["Sc", 0.553, 0.0959, 0.6585], ["O", 0.4268, 0.7218, 0.5184], ["O", 0.8399, 0.8028, 0.6465], ["O", 0.7038, 0.8311, 0.7245], ["Sc", 0.1917, 0.7938, 0.5704], ["O", 0.6404, 0.8649, 0.5322], ["Sc", 0.1446, 0.0256, 0.9307], ["O", 0.2239, 0.1514, 0.8198], ["Sc", 0.8097, 0.0507, 0.8643], ["O", 0.9635, 0.0485, 0.8864], ["O", 0.0972, 0.6268, 0.8366], ["O", 0.5863, 0.6906, 0.568], ["O", 0.7175, 0.6402, 0.6226], ["O", 0.0006, 0.7404, 0.6901], ["O", 0.4718, 0.1818, 0.9474], ["Sc", 0.1264, 0.507, 0.781], ["O", 0.2703, 0.3395, 0.9664], ["O", 0.0147, 0.7849, 0.5705], ["Sc", 0.5474, 0.8094, 0.6952], ["Sc", 0.3361, 0.0611, 0.8475], ["Sc", 0.0297, 0.2297, 0.6392], ["O", 0.3617, 0.2045, 0.8745], ["O", 0.3867, 0.7447, 0.8058], ["O", 0.6172, 0.2679, 0.8837], ["Sc", 0.363, 0.4462, 0.7702], ["Sc", 0.8677, 0.2127, 0.781], ["O", 0.1073, 0.6275, 0.7422], ["O", 0.853, 0.3495, 0.808], ["O", 0.5081, 0.306, 0.5673], ["Sc", 0.1874, 0.3484, 0.692], ["O", 0.9484, 0.8059, 0.8562], ["O", 0.0624, 0.9011, 0.9424], ["Sc", 0.8365, 0.9821, 0.6401], ["Sc", 0.7759, 0.6747, 0.9299], ["O", 0.8707, 0.3145, 0.887], ["O", 0.8154, 0.5278, 0.5615], ["Sc", 0.1711, 0.5325, 0.5371], ["Sc", 0.0289, 0.4843, 0.6345], ["O", 0.548, 0.9609, 0.6918], ["Sc", 0.4828, 0.5766, 0.6708], ["O", 0.9937, 0.9448, 0.6294]]}, "structure_after_r2scan": {"lattice_angstrom": [[13.113, 0.0, 0.0], [0.0, 13.113, 0.0], [0.0, 0.0, 34.329]], "sites_fractional": [["In", 0.9917, 0.9738, 0.4789], ["In", 0.2523, 0.3056, 0.4702], ["In", 0.9507, 0.4862, 0.4762], ["In", 0.2915, 0.7257, 0.482], ["In", 0.5064, 0.0087, 0.4934], ["In", 0.7962, 0.2567, 0.4849], ["In", 0.5062, 0.4625, 0.4739], ["In", 0.7287, 0.802, 0.4918], ["Sb", 0.1029, 0.3949, 0.4247], ["Sb", 0.366, 0.1285, 0.4406], ["Sb", 0.1438, 0.861, 0.4374], ["Sb", 0.3901, 0.6049, 0.427], ["Sb", 0.6476, 0.353, 0.4313], ["Sb", 0.8847, 0.1175, 0.4322], ["Sb", 0.6073, 0.8879, 0.4308], ["Sb", 0.8459, 0.6407, 0.4359], ["In", 0.9978, 0.2465, 0.3813], ["In", 0.2515, 0.0013, 0.3866], ["In", 0.9978, 0.7449, 0.3878], ["In", 0.2488, 0.5011, 0.3798], ["In", 0.4964, 0.2419, 0.3864], ["In", 0.7468, 0.9987, 0.3836], ["In", 0.5007, 0.7505, 0.3821], ["In", 0.75, 0.5016, 0.3839], ["Sb", 0.125, 0.125, 0.3342], ["Sb", 0.375, 0.375, 0.3342], ["Sb", 0.125, 0.625, 0.3342], ["Sb", 0.375, 0.875, 0.3342], ["Sb", 0.625, 0.125, 0.3342], ["Sb", 0.875, 0.375, 0.3342], ["Sb", 0.625, 0.625, 0.3342], ["Sb", 0.875, 0.875, 0.3342], ["In", 0.0, 0.0, 0.2865], ["In", 0.25, 0.25, 0.2865], ["In", 0.0, 0.5, 0.2865], ["In", 0.25, 0.75, 0.2865], ["In", 0.5, 0.0, 0.2865], ["In", 0.75, 0.25, 0.2865], ["In", 0.5, 0.5, 0.2865], ["In", 0.75, 0.75, 0.2865], ["Sb", 0.125, 0.375, 0.2387], ["Sb", 0.375, 0.125, 0.2387], ["Sb", 0.125, 0.875, 0.2387], ["Sb", 0.375, 0.625, 0.2387], ["Sb", 0.625, 0.375, 0.2387], ["Sb", 0.875, 0.125, 0.2387], ["Sb", 0.625, 0.875, 0.2387], ["Sb", 0.875, 0.625, 0.2387], ["In", 0.0, 0.25, 0.191], ["In", 0.25, 0.0, 0.191], ["In", 0.0, 0.75, 0.191], ["In", 0.25, 0.5, 0.191], ["In", 0.5, 0.25, 0.191], ["In", 0.75, 0.0, 0.191], ["In", 0.5, 0.75, 0.191], ["In", 0.75, 0.5, 0.191], ["Sb", 0.125, 0.125, 0.1432], ["Sb", 0.375, 0.375, 0.1432], ["Sb", 0.125, 0.625, 0.1432], ["Sb", 0.375, 0.875, 0.1432], ["Sb", 0.625, 0.125, 0.1432], ["Sb", 0.875, 0.375, 0.1432], ["Sb", 0.625, 0.625, 0.1432], ["Sb", 0.875, 0.875, 0.1432], ["In", 0.9999, 0.001, 0.0936], ["In", 0.2504, 0.2483, 0.0963], ["In", 0.9892, 0.5116, 0.0943], ["In", 0.2522, 0.7406, 0.0924], ["In", 0.5067, 0.9951, 0.096], ["In", 0.7509, 0.2529, 0.092], ["In", 0.4992, 0.5011, 0.0932], ["In", 0.7507, 0.7532, 0.0939], ["Sb", 0.1075, 0.364, 0.0508], ["Sb", 0.3769, 0.117, 0.05], ["Sb", 0.1169, 0.8621, 0.044], ["Sb", 0.3818, 0.6214, 0.0376], ["Sb", 0.6232, 0.3851, 0.0407], ["Sb", 0.8585, 0.1085, 0.0444], ["Sb", 0.6454, 0.8955, 0.0454], ["Sb", 0.8807, 0.6475, 0.0409], ["In", 0.9971, 0.2247, 0.0021], ["In", 0.2897, 0.9472, 0.0083], ["In", 0.9587, 0.8163, 0.9845], ["In", 0.2633, 0.4494, 0.0071], ["In", 0.5238, 0.2149, 0.0029], ["In", 0.7331, 0.022, 0.976], ["In", 0.5256, 0.769, 0.9982], ["In", 0.7214, 0.5504, 0.9979], ["Sc", 0.9113, 0.638, 0.5564], ["O", 0.2428, 0.7444, 0.7078], ["O", 0.308, 0.2715, 0.6887], ["Sc", 0.6251, 0.1562, 0.9198], ["O", 0.8779, 0.6386, 0.7923], ["O", 0.3141, 0.5935, 0.6536], ["O", 0.5149, 0.4268, 0.6757], ["Sc", 0.0258, 0.8443, 0.8065], ["O", 0.3366, 0.8001, 0.5863], ["O", 0.1131, 0.4032, 0.826], ["O", 0.1167, 0.9326, 0.7041], ["O", 0.9425, 0.1085, 0.7345], ["O", 0.7604, 0.9057, 0.8883], ["Sc", 0.6279, 0.99, 0.5684], ["O", 0.5901, 0.0003, 0.9399], ["Sc", 0.8162, 0.4939, 0.8007], ["O", 0.7801, 0.1216, 0.918], ["Sc", 0.8236, 0.3753, 0.568], ["O", 0.1647, 0.8058, 0.7843], ["O", 0.315, 0.999, 0.73], ["O", 0.814, 0.2811, 0.7253], ["O", 0.5091, 0.535, 0.6084], ["Sc", 0.2387, 0.6821, 0.822], ["O", 0.194, 0.6851, 0.5269], ["O", 0.6316, 0.064, 0.8609], ["O", 0.5421, 0.5109, 0.5292], ["O", 0.6994, 0.0663, 0.6724], ["O", 0.7992, 0.9509, 0.8119], ["O", 0.1501, 0.4895, 0.667], ["O", 0.2689, 0.0213, 0.9548], ["O", 0.5139, 0.6021, 0.8771], ["Sc", 0.9266, 0.1859, 0.9142], ["Sc", 0.5912, 0.4231, 0.7794], ["O", 0.9417, 0.3609, 0.6105], ["O", 0.1827, 0.3786, 0.5203], ["O", 0.1925, 0.9503, 0.5753], ["O", 0.6597, 0.1668, 0.9794], ["Sc", 0.8928, 0.884, 0.5523], ["O", 0.4857, 0.2394, 0.6452], ["Sc", 0.0698, 0.0319, 0.5893], ["Sc", 0.1003, 0.7882, 0.7232], ["O", 0.6821, 0.4671, 0.8327], ["O", 0.4548, 0.7315, 0.6551], ["O", 0.5819, 0.8732, 0.6034], ["Sc", 0.4884, 0.8166, 0.5561], ["O", 0.4216, 0.8881, 0.9794], ["O", 0.7521, 0.6752, 0.8652], ["Sc", 0.4595, 0.2931, 0.7002], ["Sc", 0.473, 0.2715, 0.8437], ["Sc", 0.5263, 0.3808, 0.6195], ["O", 0.9591, 0.47, 0.7595], ["Sc", 0.2322, 0.5862, 0.707], ["O", 0.0133, 0.989, 0.8029], ["Sc", 0.1395, 0.3025, 0.5707], ["Sc", 0.9162, 0.8886, 0.9078], ["Sc", 0.6265, 0.1188, 0.8036], ["O", 0.0133, 0.5652, 0.523], ["O", 0.4425, 0.9681, 0.5504], ["Sc", 0.5011, 0.853, 0.7996], ["Sc", 0.4344, 0.0645, 0.7577], ["O", 0.6496, 0.6812, 0.9689], ["O", 0.0647, 0.1545, 0.9513], ["Sc", 0.9333, 0.6454, 0.8464], ["O", 0.0255, 0.3069, 0.6895], ["Sc", 0.7578, 0.8242, 0.8403], ["O", 0.4479, 0.8116, 0.7427], ["Sc", 0.8116, 0.1431, 0.7005], ["Sc", 0.4076, 0.5107, 0.8595], ["Sc", 0.2301, 0.2873, 0.8403], ["O", 0.7749, 0.946, 0.5844], ["O", 0.0541, 0.4591, 0.9154], ["Sc", 0.6154, 0.6121, 0.8397], ["O", 0.152, 0.7438, 0.6222], ["Sc", 0.0097, 0.0269, 0.6858], ["Sc", 0.6802, 0.6633, 0.7431], ["O", 0.2561, 0.5655, 0.789], ["O", 0.051, 0.1823, 0.5813], ["O", 0.2241, 0.3661, 0.8914], ["O", 0.2772, 0.242, 0.5689], ["O", 0.9527, 0.3148, 0.9525], ["Sc", 0.4479, 0.6005, 0.557], ["O", 0.5097, 0.1497, 0.7171], ["O", 0.1141, 0.0966, 0.6528], ["Sc", 0.9, 0.4359, 0.9168], ["O", 0.9831, 0.206, 0.8091], ["Sc", 0.2468, 0.0184, 0.6785], ["Sc", 0.9725, 0.3323, 0.8403], ["Sc", 0.3032, 0.863, 0.7587], ["O", 0.1643, 0.3049, 0.6307], ["O", 0.7967, 0.7489, 0.5486], ["O", 0.9474, 0.8353, 0.7558], ["O", 0.3509, 0.366, 0.8202], ["O", 0.3721, 0.9508, 0.8017], ["O", 0.7476, 0.0904, 0.7542], ["Sc", 0.4236, 0.0195, 0.9425], ["Sc", 0.3348, 0.9617, 0.5961], ["Sc", 0.1479, 0.5015, 0.8718], ["O", 0.7679, 0.1686, 0.8262], ["O", 0.6075, 0.1098, 0.6031], ["O", 0.4608, 0.1413, 0.8099], ["O", 0.9007, 0.1236, 0.6512], ["Sc", 0.258, 0.4884, 0.6183], ["O", 0.608, 0.2841, 0.8057], ["O", 0.8902, 0.7423, 0.9331], ["O", 0.4305, 0.987, 0.8871], ["Sc", 0.844, 0.8132, 0.7027], ["O", 0.4413, 0.386, 0.8901], ["O", 0.908, 0.4964, 0.8571], ["Sc", 0.1143, 0.3188, 0.9294], ["Sc", 0.8899, 0.985, 0.7651], ["O", 0.8636, 0.8872, 0.4949], ["O", 0.5928, 0.7034, 0.7896], ["O", 0.8903, 0.3692, 0.5083], ["O", 0.3123, 0.5196, 0.5607], ["O", 0.0573, 0.2404, 0.8798], ["Sc", 0.8293, 0.6291, 0.6529], ["O", 0.5573, 0.649, 0.7131], ["O", 0.8558, 0.9633, 0.6992], ["O", 0.2945, 0.9037, 0.6502], ["Sc", 0.942, 0.6113, 0.7334], ["Sc", 0.6169, 0.2173, 0.5614], ["Sc", 0.3649, 0.3603, 0.5508], ["Sc", 0.3048, 0.7557, 0.6454], ["Sc", 0.6933, 0.7707, 0.596], ["O", 0.5672, 0.9874, 0.7738], ["O", 0.7588, 0.2494, 0.543], ["Sc", 0.581, 0.9412, 0.8856], ["O", 0.3772, 0.5594, 0.7257], ["O", 0.6004, 0.838, 0.8441], ["O", 0.3837, 0.3727, 0.4914], ["O", 0.9972, 0.9934, 0.5398], ["Sc", 0.6542, 0.5412, 0.5767], ["O", 0.796, 0.5298, 0.9421], ["O", 0.4825, 0.5263, 0.8015], ["O", 0.6764, 0.39, 0.5943], ["O", 0.1225, 0.4758, 0.5874], ["Sc", 0.323, 0.2347, 0.6282], ["Sc", 0.9158, 0.3849, 0.7134], ["O", 0.352, 0.0828, 0.6349], ["O", 0.1813, 0.0223, 0.8741], ["Sc", 0.6545, 0.9835, 0.7226], ["O", 0.2742, 0.5871, 0.8686], ["O", 0.2051, 0.4282, 0.7404], ["Sc", 0.7202, 0.3144, 0.8486], ["O", 0.7062, 0.5142, 0.7588], ["O", 0.4708, 0.3656, 0.7516], ["O", 0.3622, 0.3827, 0.6144], ["Sc", 0.3585, 0.2956, 0.9205], ["Sc", 0.0722, 0.099, 0.8383], ["Sc", 0.4518, 0.6552, 0.763], ["Sc", 0.0045, 0.776, 0.6284], ["O", 0.916, 0.5122, 0.6811], ["O", 0.8559, 0.9298, 0.9641], ["O", 0.8072, 0.6635, 0.7106], ["O", 0.6063, 0.1013, 0.5235], ["O", 0.9493, 0.6199, 0.6147], ["Sc", 0.5381, 0.0948, 0.6565], ["O", 0.4182, 0.72, 0.5182], ["O", 0.8205, 0.7961, 0.6432], ["O", 0.6879, 0.8293, 0.7211], ["Sc", 0.1788, 0.7927, 0.5687], ["O", 0.6118, 0.8802, 0.5236], ["Sc", 0.133, 0.0202, 0.9285], ["O", 0.2108, 0.1494, 0.8175], ["Sc", 0.7941, 0.048, 0.862], ["O", 0.9481, 0.0464, 0.8828], ["O", 0.0852, 0.6225, 0.8347], ["O", 0.5819, 0.6913, 0.5664], ["O", 0.7079, 0.6289, 0.6224], ["O", 0.9838, 0.738, 0.6873], ["O", 0.4608, 0.1821, 0.9459], ["Sc", 0.1139, 0.5042, 0.7791], ["O", 0.2564, 0.3396, 0.9646], ["O", 0.0018, 0.7793, 0.5683], ["Sc", 0.5313, 0.8075, 0.6929], ["Sc", 0.3227, 0.0592, 0.846], ["Sc", 0.0142, 0.2289, 0.6361], ["O", 0.3469, 0.2029, 0.873], ["O", 0.3718, 0.7435, 0.8033], ["O", 0.6047, 0.2653, 0.8818], ["Sc", 0.3499, 0.4442, 0.7683], ["Sc", 0.8542, 0.2098, 0.7787], ["O", 0.0925, 0.6247, 0.7398], ["O", 0.8394, 0.346, 0.8056], ["O", 0.4976, 0.3057, 0.5644], ["Sc", 0.1743, 0.3453, 0.6901], ["O", 0.9324, 0.8037, 0.8525], ["O", 0.0488, 0.8953, 0.9387], ["Sc", 0.8208, 0.9849, 0.6378], ["Sc", 0.7594, 0.6728, 0.925], ["O", 0.8583, 0.3096, 0.8844], ["O", 0.8045, 0.5255, 0.5579], ["Sc", 0.1627, 0.5303, 0.5355], ["Sc", 0.0182, 0.4829, 0.6325], ["O", 0.5341, 0.9584, 0.6882], ["Sc", 0.47, 0.5744, 0.669], ["O", 0.9754, 0.9399, 0.6266]]}, "definitions": "The barrier for holes is the channel's valence edge less the insulator's, and that for electrons is the insulator's conduction edge less the channel's. By our own rule, the glass's valence edge passes over one filled level for every 20 anions, which in oxides usually puts it 0.2 to 0.7 eV under the highest, and with nitrogen can put it further. Its conduction edge passes over up to as many empty levels that are spread over fewer than ten atoms.", "notes_on_the_results": {"caveats": ["The channel has next to no gap in this calculation, and any that the real one has would lower the barrier for electrons."]}, "run_times": ["r²SCAN and HSE06 on the channel's crystal in our DFT code (8 atoms): 59 s on 16 vCPUs (AMD EPYC).", "melt, quench and vibrations of the glass with PET-MAD, 6 runs (105 atoms): 959 to 2,937 s each on 4 vCPUs (AMD EPYC, Intel Xeon).", "r²SCAN relaxation of the glass in our DFT code, 6 runs (105 atoms): 75 to 466 s each on 16 vCPUs (AMD EPYC, Intel Xeon).", "levels of the glass in our DFT code, once with HSE06 and twice with dielectric-dependent PBE0, 6 runs (105 atoms): 253 to 497 s each on 16 vCPUs (AMD EPYC).", "melt and quench of the insulator on the channel with PET-MAD, 10 runs (285 atoms): 761 to 2,322 s each on 16 vCPUs (AMD EPYC, Intel Xeon).", "r²SCAN relaxation of the stack in our DFT code, 10 runs (285 atoms): 417 to 1,262 s each on 16 vCPUs (AMD EPYC, Intel Xeon)."]}